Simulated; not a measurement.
{"formula": "CsNO3", "space_group": "P3_1", "property": "refractive index and optical absorption", "method": {"name": "r²SCAN by independent particles, moved to HSE06's gap, without excitons, local fields, phonons or spin–orbit coupling", "program": "dft", "known_error": "In our tests on 54 crystals with direct gaps over 1.2 eV, it missed the refractive index measured below the gap by 3% on average, while Abbe numbers were about a quarter too high, and absorption near the edge was often only half the measured."}, "notes": ["The nitrate ion also absorbs light near 4.1 eV, by an excitation within the ion, which a band gap leaves out (in water at 303 nm: Holliman et al., 2017, Sci. Rep. 7, 11105).", "The remaining notes are on the crystal's structure and ground state.", "The gap in r²SCAN is typically 20 to 30% too narrow, by our tests."], "structure": {"cell": {"a": 10.881, "c": 7.709}, "sites": [["Cs", "3a", 0.0988, 0.2208, 0], ["Cs", "3a", 0.1099, 0.5548, 0.3496], ["Cs", "3a", 0.4455, 0.2296, 0.3709], ["N", "3a", 0.0963, 0.8981, 0.1346], ["N", "3a", 0.1358, 0.5978, 0.8249], ["N", "3a", 0.4673, 0.2269, 0.9029], ["O", "3a", 0.0132, 0.2347, 0.4285], ["O", "3a", 0.0687, 0.8173, 0.2617], ["O", "3a", 0.0761, 0.4678, 0.7979], ["O", "3a", 0.1018, 0.6475, 0.9511], ["O", "3a", 0.1099, 0.1059, 0.3773], ["O", "3a", 0.2326, 0.6825, 0.7237], ["O", "3a", 0.4221, 0.3088, 0.9417], ["O", "3a", 0.4228, 0.1488, 0.7724], ["O", "3a", 0.5601, 0.2232, -0.0025]], "relaxed_in": "r²SCAN", "starting_structure": "a calculated one from the Materials Project"}, "values": {"refractive_index_at_long_wavelengths": 1.6, "electronic_permittivity": 2.57, "refractive_index_at_589_nm": 1.62, "birefringence_at_long_wavelengths": 0.002, "birefringence_at_589_nm": 0.002, "abbe_number": 48, "onset_of_direct_absorption_at_1_per_μm_eV": 5.59, "onset_above_band_gap_eV": 0.1, "onset_of_direct_absorption_at_10_per_μm_eV": 6.88, "direct_absorption_at_589_nm_per_μm": 0, "efficiency_of_an_ideal_solar_cell_0.5_μm_thick_by_direct_absorption_percent": 0.0}, "measured": ["Measured: refractive index 1.55 (hexagonal)."], "ground_state": {"method": "r²SCAN", "program": "dft", "energy_above_hull_meV_per_atom": 0, "magnetic_order": "none"}, "notes_on_the_results": {"notes": ["Every transition is moved up by 1.50 eV, which makes the least direct gap 5.50 eV, as in HSE06. That is also its band gap, to within 0.02 eV.", "The transition across r²SCAN's least direct gap, at L, is weak: its Kane energy 2|p|²/m is 0.01 eV, as a mean over polarisations (0.01 across c and 0.00 along c). Several states lie at each end, and the Kane energy is summed over those at one end. The first transition at that point whose mean Kane energy is 1 eV or more lies 1.43 eV higher.", "The polarisations' onsets lie close together: their spread, from where one reaches 1 per μm to where all do, is 0.01 eV.", "Up to 12 eV, the mean ε₂, smoothed by 0.1 eV, has peaks of 8.6 at 7.1 eV and 2.0 at 11.6 eV.", "The onsets share the error of HSE06's gap. In our tests on crystals other than halides to which it gave 4 to 6 eV, HSE06 missed 14 measured band gaps by 0.4 eV on average, nearly always too narrow, and 28 edges of absorption by as much, either way."]}, "run_times": {"this_property": ["HSE06 single point with band energies (45 atoms, 9 k-points, bands at 3 k-points): 67 s on 16 vCPUs (AMD EPYC).", "r²SCAN single point with independent-particle optics (45 atoms, 36 k-points, 301 bands, k·p interpolation between the k-points): 72 s on 16 vCPUs (AMD EPYC).", "r²SCAN single point with independent-particle optics (45 atoms, 36 k-points, 1 k-point for the optics, 85 empty bands): 40 s on 16 vCPUs (AMD EPYC).", "Together these used 48 vCPU-minutes."]}}